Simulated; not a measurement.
{"formula": "Na2AgAsSe4", "space_group": "I-4", "property": "spin–orbit splittings at the band edges", "method": {"name": "r²SCAN with spin–orbit coupling", "program": "dft", "known_error": "In our tests on 11 semiconductors with no atom heavier than tellurium, r²SCAN's split-off energies were typically 5% under the measured ones (in Carrier and Wei, arXiv:cond-mat/0403409), while its gaps are usually too narrow, and its spin splittings have had only one test against measurement (Sakano et al., arXiv:1205.3005)."}, "notes": ["The bands, and so the gap, were made self-consistent with spin–orbit coupling, with no atom moved.", "Coordinates of k are in the reciprocal axes of the conventional cell.", "The remaining notes are on the crystal's structure and ground state.", "r²SCAN+rVV10 puts Cu's and Ag's filled d levels too high, so such a compound's gap is typically 0.6 to 1.1 eV too narrow, and can close."], "caution": "The crystal's structure or ground state is in some doubt; see the notes after the results.", "values": {"r²SCAN_gap_without_the_coupling_eV": 0.95, "r²SCAN_gap_with_the_coupling_eV": 0.93, "valence_top_at": "near k = (0.02, 0.05, 0.82)", "conduction_bottom_at": "near k = (0.05, 0.91, 0)", "valence_spin_splitting_meV": 20, "conduction_spin_splitting_meV": 18, "conduction_spin_splitting_coefficient_α_eV_Å": 0.11}, "structure": {"cell": {"a": 7.428, "c": 7.485}, "sites": [["Na", "2a", 0, 0, 0], ["Na", "2c", 0, 0.5, 0.25], ["Ag", "2b", 0, 0, 0.5], ["As", "2d", 0, 0.5, 0.75], ["Se", "8g", 0.1707, 0.3042, 0.5737]], "relaxed_in": "r²SCAN+rVV10", "starting_structure": "a calculated one from the Alexandria database"}, "ground_state": {"method": "r²SCAN+rVV10", "program": "dft", "energy_above_hull_meV_per_atom": 45, "magnetic_order": "none"}, "notes_on_the_results": {"notes": ["Without the coupling, neither edge is a threefold level that lies clear of the other bands, so no split-off energy is given.", "Spins at the valence edge: the band's two branches lie 20 meV apart. The edge lies 0.156 Å⁻¹ from the zone-boundary point k = (0, 0, 1), where time reversal makes them meet, and 15 meV higher than the band there. Near that point they part by 2αk, with α of 0.28 eV Å across [0 0 1] and next to nothing along it. But the edge lies in a direction in which they part far less, so it has been moved by something else, and no linear coefficient describes it.", "Spins at the conduction edge: the band's two branches lie 18 meV apart. The edge lies 0.091 Å⁻¹ from the zone-boundary point k = (0, 0, 1), where time reversal makes them meet, and 9.1 meV lower than the band there. Near that point they part by 2αk, with a linear coefficient α of 0.11 eV Å across [0 0 1] and next to nothing along it. The spins turn the opposite way to k as k goes round the point, in Dresselhaus's pattern. Their component along any one axis makes up at most 50% of their squared length, with each direction of k weighted by its splitting squared. Rashba's pattern makes up 0% of the spins' squared length, with the same weights.", "The remaining notes are on the crystal's structure and ground state.", "The crystal's relaxation moved far from the starting structure."]}, "run_times": {"this_property": ["r²SCAN single point, 2 runs (8 atoms): 8 s (45 k-points) and 15 s (192 k-points) on 4 vCPUs (Intel Xeon).", "r²SCAN single point with band energies, 2 runs (8 atoms, 108 k-points): 9 s (bands at 9 k-points) and 27 s (bands at 89 k-points) on 4 vCPUs (Intel Xeon).", "r²SCAN+SOC single point with band energies (8 atoms, 72 k-points, with a search for the band edges over many further k-points): 38 s on 16 vCPUs (Intel Xeon).", "Together these used 14 vCPU-minutes."]}}